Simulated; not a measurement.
{"series": "Al on Si's site in β-Si3N4, at each charge, as a scatterer of heat", "what_changes": "the charge", "about": "These values are gathered from the members' own records, and the series may have further members that aren't given here. A pair of members is compared in the methods that have both. The methods disagree on it if two put it in opposite orders, each by more than any stated margin, and it's otherwise too close to tell if one is within that margin. Signs are counted likewise. A percentage is null where the mean size is within the margin. Agreement between methods doesn't show that they're right.", "quantities": [{"quantity": "the thermal resistivity that 1e20 defects per cm³ add at 300 K, in m K/kW", "methods_and_checks": ["Each value is from VASP's force constants in that method, our T-matrix for one defect, and phono3py's Boltzmann equation, with our own sum over the three lowest branches. HSE06 and PBEsol take part of their force constants from r²SCAN, so the three aren't independent. Scattering by free carriers is left out, and for dopants that give them the measured added resistivity is typically four times r²SCAN's. For other impurities r²SCAN's is typically off by a factor of 1.6, either way. Both missed our pass mark of 1.5. Defects nearly always lower the conductivity, so the tally of signs says little here."], "members": [{"member": "a charge of 0", "note": "Our conductivity of pure β-Si3N4 is 1.5 to 2 times the measured one.", "r²SCAN": 3.05, "HSE06": 3.15}, {"member": "a charge of −1", "note": "Our conductivity of pure β-Si3N4 is 1.5 to 2 times the measured one.", "r²SCAN": 1.18, "HSE06": 1.24, "PBEsol": 1.49}], "agreement": {"all methods": {"on_each_member's_sign": {"agree": 2, "disagree": 0}, "on_each_pair's_order": {"agree": 1, "disagree": 0}}, "HSE06 against r²SCAN": {"on_each_member's_sign": {"agree": 2, "disagree": 0}, "on_each_pair's_order": {"agree": 1, "disagree": 0}, "mean_difference": 0.08, "mean_absolute_difference_as_percent_of_the_mean_size": 3.8, "mean_absolute_difference_in_changes_between_members_as_percent_of_their_mean_size": 2.1}}}, {"quantity": "the fall in the conductivity, as a mean over directions, at 300 K with 1e20 defects per cm³, in per cent", "methods_and_checks": ["Each value is from VASP's force constants in that method, our T-matrix for one defect, and phono3py's Boltzmann equation, with our own sum over the three lowest branches. HSE06 and PBEsol take part of their force constants from r²SCAN, so the three aren't independent. Scattering by free carriers is left out, and for dopants that give them the measured added resistivity is typically four times r²SCAN's. For other impurities r²SCAN's is typically off by a factor of 1.6, either way. Both missed our pass mark of 1.5. Defects nearly always lower the conductivity, so the tally of signs says little here."], "members": [{"member": "a charge of 0", "note": "Our conductivity of pure β-Si3N4 is 1.5 to 2 times the measured one.", "r²SCAN": 38.8, "HSE06": 39.5}, {"member": "a charge of −1", "note": "Our conductivity of pure β-Si3N4 is 1.5 to 2 times the measured one.", "r²SCAN": 19.7, "HSE06": 20.4, "PBEsol": 19.7}], "agreement": {"margin": 1.0, "all methods": {"on_each_member's_sign": {"agree": 2, "disagree": 0}, "on_each_pair's_order": {"agree": 1, "disagree": 0}}, "HSE06 against r²SCAN": {"on_each_member's_sign": {"agree": 2, "disagree": 0}, "on_each_pair's_order": {"agree": 1, "disagree": 0}, "mean_difference": 0.7, "mean_absolute_difference_as_percent_of_the_mean_size": 2.4, "mean_absolute_difference_in_changes_between_members_as_percent_of_their_mean_size": 0.0}}}, {"quantity": "the guest's mean stiffness against being moved alone, as a change in per cent from that of the atom that it replaces", "methods_and_checks": ["Each value is from VASP's force constants in that method, our T-matrix for one defect, and phono3py's Boltzmann equation, with our own sum over the three lowest branches. HSE06 and PBEsol take part of their force constants from r²SCAN, so the three aren't independent. Scattering by free carriers is left out, and for dopants that give them the measured added resistivity is typically four times r²SCAN's. For other impurities r²SCAN's is typically off by a factor of 1.6, either way. Both missed our pass mark of 1.5."], "members": [{"member": "a charge of 0", "note": "Our conductivity of pure β-Si3N4 is 1.5 to 2 times the measured one.", "r²SCAN": -30.0, "HSE06": -30.0}, {"member": "a charge of −1", "note": "Our conductivity of pure β-Si3N4 is 1.5 to 2 times the measured one.", "r²SCAN": -26.0, "HSE06": -28.0, "PBEsol": -27.0}], "agreement": {"margin": 2.0, "all methods": {"on_each_member's_sign": {"agree": 2, "disagree": 0}, "on_each_pair's_order": {"agree": 0, "disagree": 0, "too_close_to_tell": 1}}, "HSE06 against r²SCAN": {"on_each_member's_sign": {"agree": 2, "disagree": 0}, "on_each_pair's_order": {"agree": 0, "disagree": 0, "too_close_to_tell": 1}, "mean_difference": -1.0, "mean_absolute_difference_as_percent_of_the_mean_size": 3.6, "mean_absolute_difference_in_changes_between_members_as_percent_of_their_mean_size": 50.0}}}]}